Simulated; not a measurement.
{"formula": "LaFe2C3", "space_group": "Cmcm", "property": "relaxed structure and formation energy", "method": {"name": "r²SCAN", "program": "dft", "known_error": "On magnetic metals in our tests, it missed measured formation enthalpies by 0.08 eV per atom and volumes by 2% on average. Its competing phases and elements may have used any of our builds. Put on one zero, their energies agreed within 0.13 meV per atom in nine of ten, but about one magnetic run in fifty ended in another state."}, "notes": ["A learned potential took the relaxation's first steps, and DFT finished it. No distortion of lower symmetry was looked for, except any that an order of spins or orbitals brings, so the crystal may be unstable against one.", "The hull is built from a list of measured and predicted phases of these elements, in the same method. Most of those were relaxed by a learned potential and then loosely by DFT, which in a few left the potential's cell as it was.", "In our tests the cohesive energies of 22 transition metals missed by 0.4 eV per atom on average, and a compound carries its elements' errors in proportion.", "The states at the Fermi level are averaged over about 0.1 eV.", "A label such as C1 counts that element's sites, in the structure's order.", "The formation energy is relative to double hcp La, ferromagnetic bcc Fe and graphite.", "Our list of phases has no other structure of this formula, so none was compared.", "r²SCAN puts the magnetic metals Cr, Fe and Co too low in energy beside many of their compounds, so one that has been made can seem unstable, most of all where that element is among its competing phases. In our tests, the formation energies of CoSb, Co₂P, Zr₂Co, HfCo₂, FeGe, FeSi and Cr₃Si lay about 0.1 to 0.2 eV per atom above measured ones, but those of Pt's alloys with Cr or Fe (CrPt₃, FePt, FePt₃ and Fe₃Pt) lay about as far below.", "r²SCAN can give a metal moments that are too large, or that the real one lacks, and can choose the wrong order."], "caution": "Some of these results are doubtful; see the notes after them.", "structure": {"cell": {"a": 6.511, "b": 9.644, "c": 4.869}, "sites": [["La", "4c", 0, 0.2101, 0.25], ["Fe", "8e", 0.3069, 0, 0], ["C", "4c", 0, 0.575, 0.25], ["C", "8g", 0.1056, 0.9218, 0.25]], "relaxed_in": "r²SCAN", "before_relaxation": {"source": "a calculated one from the Alexandria database", "space_group": "Cmcm", "cell": {"a": 6.565, "b": 9.48, "c": 4.851}, "sites": [["La", "4c", 0, 0.2136, 0.25], ["Fe", "8e", 0.311, 0, 0], ["C", "4c", 0, 0.5792, 0.25], ["C", "8g", 0.1053, 0.9336, 0.25]]}}, "values": {"formation_energy_eV_per_atom": -0.021, "energy_above_hull_meV_per_atom": 152, "cohesive_energy_eV_per_atom": 6.04, "band_gap_eV": 0.0, "states_at_fermi_level_per_eV_per_atom": 0.08, "unenhanced_sommerfeld_coefficient_mJ_per_K2_per_mol_of_atoms": 0.18, "density_g_per_cm3": 6.23, "volume_Å3_per_atom": 12.74, "magnetic_order": "antiferromagnetic", "kind_of_order_is_decided_in_this_method": true, "net_moment_μB_per_formula_unit": 0.0, "dimensions_of_bonding": 3, "is_polar": false, "nearest_neighbours_Å": {"C–C": 1.38, "Fe–C": 1.89, "La–C": 2.83}, "neighbours": {"La": "13 C at 2.83 to 3.52 Å and 8 Fe (4 at 3.10 and 4 at 3.30 Å)", "Fe": "4 C (2 at 1.89 and 2 at 1.94 Å), 3 Fe (2 at 2.43 and 1 at 2.51 Å) and 4 La (2 at 3.10 and 2 at 3.30 Å)", "C1": "4 Fe at 1.89 Å and 5 La (2 at 3.20, 2 at 3.51 and 1 at 3.52 Å)", "C2": "1 C at 1.38 Å, 2 Fe at 1.94 Å and 4 La (2 at 2.83, 1 at 2.86 and 1 at 3.28 Å)"}, "lowest_mixture_of_other_formulas": [{"formula": "LaC4", "space_group": "C2/m", "share_of_atoms": 0.417, "formation_energy_eV_per_atom": -0.221, "structure_is_from": "our own calculations"}, {"formula": "Fe", "share_of_atoms": 0.333}, {"formula": "LaC2", "space_group": "I4/mmm", "share_of_atoms": 0.25, "formation_energy_eV_per_atom": -0.322, "structure_is_from": "the Materials Project"}], "energy_above_that_mixture_meV_per_atom": 152}, "notes_on_the_results": {"notes": ["Through its 13 C, La shares faces with 8 La and 8 Fe, edges with 6 La, and corners with 2 La and 12 Fe. Through its 4 C, Fe shares faces with 4 La, edges with 3 Fe, and corners with 6 La and 2 Fe (Fe–C–Fe 135°).", "In its magnetic order, a distortion strains the crystal by up to 0.4%, which is averaged out in the structure that is given.", "It has no gap, as the valence and conduction bands overlap, by at least 0.26 eV."]}, "run_times": {"relaxation_and_ground_state": ["The learned potential PET-OMat, first guess at the structure, which DFT may not use (12 atoms): 9 s on 4 vCPUs (Intel Xeon).", "r²SCAN single point, 6 runs (12 atoms): from 19 s (72 k-points, spin-polarised) to 56 s (240 k-points, spin-polarised, light settings) on 4 vCPUs (Intel Xeon), summing to 3.6 min.", "r²SCAN single point, 34 runs (spin-polarised): from 6 s (12 atoms, 288 k-points, light settings) to 65 s (24 atoms, 320 k-points) on 16 vCPUs, summing to 11 min.", "r²SCAN relaxation, 7 runs (spin-polarised): from 17 s (12 atoms, 240 k-points, 7 steps) to 2.0 min (24 atoms, 120 k-points, 8 steps) on 16 vCPUs, summing to 6.0 min.", "r²SCAN single point with band energies, 3 runs (24 atoms, 320 k-points, spin-polarised): from 29 s (bands at 22 k-points) to 2.2 min (bands at 225 k-points) on 16 vCPUs, summing to 3.3 min.", "Together these used 5.7 vCPU-hours."]}}